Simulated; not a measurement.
{"property": "hyperfine couplings of a paramagnetic defect, as ESR and ENDOR would see them", "host": "4H-SiC", "formula": "SiC", "defect": "Fe on a site of Si", "symbol": "Fe_Si", "charge": -2, "spin_S": "2", "lies_on": "the hexagonal site of Si", "method": "Every coupling is calculated by DFT, and not measured, in the plane-wave PAW program VASP 6.6.1 (a patched build), with the tensors as in Szász, Hornos, Marsman and Gali (Phys. Rev. B 88, 075202). Each is under its method's name: the screened hybrid HSE06; DD-PBE0, an unscreened hybrid with a share of 1/ε∞ = 0.151 of exact exchange (with ε∞ from r²SCAN in our DFT code); the meta-GGA r²SCAN; or the GGA PBEsol. With less exact exchange a trapped carrier tends to spread further. The cell has 160 sites, on r²SCAN's lattice from our DFT code, with the Γ point alone, a cutoff of 400 eV and the PAW files C, Fe_pv and Si_GW. The starting structure and the spin came from an earlier search over sites, shapes and spins, in r²SCAN and HSE06 in our DFT code. HSE06 relaxed it at that spin, aiming at forces under 0.05 eV/Å. Each method was then made self-consistent at that one structure and spin, from HSE06's orbitals. To show the one k-point's error, which is probably smaller in the hybrids, PBEsol was also run on a 2×2×2 Monkhorst–Pack mesh. The contact term includes VASP's perturbative term for the core's polarisation at C and Fe, which VASP finds with a GGA's potential in every method. It leaves out the frozen core's polarisation at Si. No zero-field splitting is given, since this method can't give one for spins on heavier atoms or on separate anions. The calculation is scalar-relativistic, with no spin–orbit coupling, and so has no g shift and no orbital term. It has no vibrations either. Nuclear spins, moments and abundances are from EasySpin's table, after Stone (IAEA INDC(NDS)-0658 and 0650).", "lab_check": "For transition-metal guests' own nuclei, the method missed its check against 28 measured couplings: HSE06's median error in a coupling's size was 39%, with 8 within 30%. DD-PBE0's was 39%, r²SCAN's 51% and PBEsol's 48%. Even the 16 d³ and d⁵ ions of V to Fe, which have little orbital moment, were all too small in size in HSE06, by 30 to 57%. The 5 d⁷ and d⁸ ions of Co, Ni and Cu, whose orbital term is left out, were all too large, by 15 to 216%. For nuclei other than transition-metal guests' own, the method passed its check against 73 measured couplings of 45 centres: HSE06's median error in a coupling's size was 7%, with 65 within 30%. DD-PBE0's was 7%, r²SCAN's 10% and PBEsol's 19%. HSE06's median error in 16 measured quadrupole couplings' sizes was 8%, and 58 of 71 centres had the point group of their source's model. Signs weren't checked, and many of the measured values were read from abstracts or from others' tables. Another 8 measured centres have no finished calculation.", "known_error": "In tests in HSE06 on a few centres, the largest coupling of the atom with the most spin changed by up to 7% in a cell twice as large (5 centres, in SiC, AlN, Si₃N₄ and HfO₂), by up to 3% with a higher cutoff and finer grids (9 centres), and by under 1% when relaxed further (10). In the first two of those tests, weaker couplings changed by up to 11% and 6%. All of those were at the Γ point. For five more centres in smaller cells of InGaZnO₄, In₂O₃ and ZnO, three of them at a mean-value point, the higher cutoff and finer grids changed none by over 4%. In narrower gaps the spin reaches further, and the errors are larger: for Se⁺ in Si, in PBEsol, 512 sites on a mesh changed the nearest Si's coupling by about 20%, and a weaker one by over a factor of two. Each PAW file was tested on a few small radicals or free ions, against all-electron X2C in PySCF in the same functional, with the coupling's operator by our own code. Each isotope below has VASP's error in a for the worst test with s-like spin, and for the worst with pure p or d spin, whose a comes from polarisation alone, where there was such a test. Those errors are percentages of the all-electron HSE06 value, and a positive one lies on the side away from zero. With p or d spin, much of r²SCAN's and PBEsol's difference from HSE06 in a is this error in the core's treatment, so b and the atoms' spins compare the functionals more fairly. The field gradients weren't tested in that way. Quadrupole couplings of B, Zn, Ga, Ge and In may be somewhat off. Searching 47 defects again, with three times the random moves, found a state that was over 0.1 eV lower at 5 of their 154 stable charges (3%), all in oxides.", "definitions": "Couplings are for H = S·A·I, with the state's whole spin S, and include the sign of the isotope's magnetic moment. The isotropic part a is the contact term. The axial part b is half of the dipolar principal value of largest size, so an axial tensor has a + 2b along its axis and a − b across it. At g = 2, 28.0 MHz splits a line by 1 mT. Vzz is the electric field gradient's principal value of largest size, and η is |Vxx − Vyy|/|Vzz|. In the methods other than HSE06, b and Vzz are from the principal values whose axes lie nearest to HSE06's. An atom's spin is the net spin, in electrons, of all the space that is nearer to it than to any other atom, so a vacancy's is shared among its neighbours. The parts by angular momentum are those within its PAW sphere, which misses much of a diffuse orbital and can take in some of a neighbour's. Places are in Å from the defect's middle. They and the axes are in the Cartesian frame of the primitive cell below. A small v is a vacancy.", "notes": ["In PBEsol on the mesh a level is partly filled, or a filled one lies above an empty one, so there the state isn't a gapped ground state at this spin.", "In PBEsol the largest coupling of the atom with the most spin differs between the one k-point and the mesh by 24% of the larger, so the other methods' values may be rough too.", "Spin lies in the d shell of Fe. Except in high-spin d⁵ and octahedral d³, the missing orbital term can change its couplings by up to a factor of three, or even their sign."], "structure_in_HSE06": {"in_words": "One Fe lies on a 4-fold site of Si, with 4 C at 2.04 to 2.05 Å.", "atoms_as_element_x_y_z_spin": ["Fe 0.00 0.00 0.00 3.48", "C 0.00 1.92 -0.69 0.04", "C 1.67 -0.96 -0.68 0.05", "C -1.67 -0.96 -0.69 0.04", "C 0.01 0.00 2.05 0.03"]}, "spin_on_all_atoms_by_element": {"HSE06": {"C": 0.3, "Fe": 3.48, "Si": 0.22}, "DD-PBE0": {"C": 0.39, "Fe": 3.36, "Si": 0.25}, "r²SCAN": {"C": 0.45, "Fe": 3.33, "Si": 0.22}, "PBEsol": {"C": 0.61, "Fe": 3.1, "Si": 0.28}, "PBEsol on the mesh": {"C": 0.59, "Fe": 3.1, "Si": 0.3}}, "isotopes": {"⁵⁷Fe": {"I": "1/2", "γ/2π_MHz/T": 1.379, "natural_abundance_percent": 2.119, "tests_on_radicals": {"with pure d spin": {"all_electron_a_in_HSE06_MHz": -40.0, "VASP's_error_percent": {"HSE06": -3, "r²SCAN": 23, "PBEsol": 2}}}}, "²⁹Si": {"I": "1/2", "γ/2π_MHz/T": -8.465, "natural_abundance_percent": 4.6832, "tests_on_radicals": {"with s-like spin": {"all_electron_a_in_HSE06_MHz": -416, "VASP's_error_percent": {"HSE06": 1, "r²SCAN": -5, "PBEsol": 2}}, "with pure p spin": {"all_electron_a_in_HSE06_MHz": -145, "VASP's_error_percent": {"HSE06": 3, "r²SCAN": -15, "PBEsol": 8}}, "VASP's_error_in_b_in_HSE06_percent": -1}}, "¹³C": {"I": "1/2", "γ/2π_MHz/T": 10.708, "natural_abundance_percent": 1.07, "tests_on_radicals": {"with s-like spin": {"all_electron_a_in_HSE06_MHz": 288, "VASP's_error_percent": {"HSE06": 1, "r²SCAN": 9, "PBEsol": 5}}, "with pure p spin": {"all_electron_a_in_HSE06_MHz": 83.2, "VASP's_error_percent": {"HSE06": 5, "r²SCAN": 40, "PBEsol": 19}}, "VASP's_error_in_b_in_HSE06_percent": 3}}}, "about_the_shells": "No symmetry was imposed on the runs. The approximate point group has those of the crystal's operations that keep the nearby atoms within 0.07 Å (0.2 Å in a flexible network, if its bonds match), and the main spins and their couplings within 15%, in HSE06 or on a mesh if one was run. Spins and tensors are averaged over it, since the supercell and its k-point often have less symmetry than the defect. Where they split like nuclei by more than that, the group found is too low. A shell is the nuclei of one element that lie about as far from the defect's middle and whose principal values match within about 5% of the largest, by symmetry or by chance. Its values are their mean, and its place, neighbours and axis are those of one of them. Only the defect's own atoms, those with the most spin and the most strongly coupled are given, and none that lies nearly as close to the defect's image in the next cell. The values are for one frozen structure, whose spin can be gathered on fewer atoms than ESR finds. A real centre that hops or tunnels between like distortions shows their average, and one on another of the host's sites may differ.", "approximate_point_group": "Cs", "shells": [{"nucleus": "⁵⁷Fe", "count": 1, "role": "the defect's own and the one with the most spin in HSE06", "place_Å": "0.00 0.00 0.00", "neighbours": "4 C at 2.04 to 2.05 Å", "spin_on_each_atom": {"HSE06": 3.482, "DD-PBE0": 3.362, "r²SCAN": 3.325, "PBEsol": 3.103, "PBEsol on the mesh": 3.103}, "spin_in_its_sphere_in_HSE06": {"s": 0.024, "p": 0.095, "d": 3.214}, "isotropic_a_MHz": {"HSE06": -10.1, "DD-PBE0": -9.43, "r²SCAN": -5.92, "PBEsol": -7.84, "PBEsol on the mesh": -8.07}, "core's_part_of_a_in_HSE06_MHz": -27.3, "axial_b_MHz": {"HSE06": 5.41, "DD-PBE0": 5.17, "r²SCAN": 4.54, "PBEsol": 4.31}, "principal_values_in_HSE06_MHz": [-15.5, -15.5, 0.72], "axis_of_b_in_HSE06": "0.71 -0.41 0.57"}, {"nucleus": "²⁹Si", "count": 3, "place_Å": "1.52 2.66 -0.02", "from_the_nearest_atom_with_the_most_spin_Å": 3.07, "neighbours": "4 C at 1.82 to 1.91 Å", "spin_on_each_atom": {"HSE06": 0.021, "DD-PBE0": 0.024, "r²SCAN": 0.024, "PBEsol": 0.029, "PBEsol on the mesh": 0.027}, "spin_in_its_sphere_in_HSE06": {"s": 0.003, "p": 0.004, "d": 0.005}, "isotropic_a_MHz": {"HSE06": -6.52, "DD-PBE0": -6.97, "r²SCAN": -7.22, "PBEsol": -8.08, "PBEsol on the mesh": -5.43}, "axial_b_MHz": {"HSE06": -0.51, "DD-PBE0": -0.51, "r²SCAN": -0.51, "PBEsol": -0.55, "PBEsol on the mesh": -0.49}, "principal_values_in_HSE06_MHz": [-7.55, -6.25, -5.77], "axis_of_b_in_HSE06": "0.70 0.69 0.20"}, {"nucleus": "²⁹Si", "count": 1, "place_Å": "1.53 -0.88 2.53", "from_the_nearest_atom_with_the_most_spin_Å": 3.08, "neighbours": "4 C at 1.81 to 1.91 Å", "spin_on_each_atom": {"HSE06": 0.014, "DD-PBE0": 0.015, "r²SCAN": 0.014, "PBEsol": 0.017, "PBEsol on the mesh": 0.016}, "spin_in_its_sphere_in_HSE06": {"s": 0.002, "p": 0.004, "d": 0.002}, "isotropic_a_MHz": {"HSE06": -5.33, "DD-PBE0": -5.59, "r²SCAN": -5.71, "PBEsol": -6.1, "PBEsol on the mesh": -5.86}, "axial_b_MHz": {"HSE06": -0.56, "DD-PBE0": -0.56, "r²SCAN": -0.57, "PBEsol": -0.62, "PBEsol on the mesh": -0.6}, "principal_values_in_HSE06_MHz": [-6.45, -5.1, -4.44], "axis_of_b_in_HSE06": "0.71 -0.41 0.57"}, {"nucleus": "²⁹Si", "count": 2, "place_Å": "-1.51 -0.88 2.52", "from_the_nearest_atom_with_the_most_spin_Å": 3.07, "neighbours": "4 C at 1.82 to 1.91 Å", "spin_on_each_atom": {"HSE06": 0.013, "DD-PBE0": 0.014, "r²SCAN": 0.013, "PBEsol": 0.016, "PBEsol on the mesh": 0.016}, "spin_in_its_sphere_in_HSE06": {"s": 0.002, "p": 0.004, "d": 0.002}, "isotropic_a_MHz": {"HSE06": -4.15, "DD-PBE0": -4.59, "r²SCAN": -5.15, "PBEsol": -5.6, "PBEsol on the mesh": -5.61}, "axial_b_MHz": {"HSE06": -0.57, "DD-PBE0": -0.56, "r²SCAN": -0.59, "PBEsol": -0.6, "PBEsol on the mesh": -0.59}, "principal_values_in_HSE06_MHz": [-5.29, -3.78, -3.39], "axis_of_b_in_HSE06": "-0.59 -0.41 0.70"}, {"nucleus": "¹³C", "count": 2, "place_Å": "-1.67 -0.96 -0.69", "from_the_nearest_atom_with_the_most_spin_Å": 2.04, "neighbours": "3 Si at 1.82 Å and 1 Fe at 2.04 Å", "spin_on_each_atom": {"HSE06": 0.042, "DD-PBE0": 0.057, "r²SCAN": 0.069, "PBEsol": 0.097, "PBEsol on the mesh": 0.095}, "spin_in_its_sphere_in_HSE06": {"s": -0.002, "p": 0.005}, "isotropic_a_MHz": {"HSE06": -3.5, "DD-PBE0": -2.99, "r²SCAN": -0.75, "PBEsol": -2.16, "PBEsol on the mesh": -1.83}, "core's_part_of_a_in_HSE06_MHz": -0.51, "axial_b_MHz": {"HSE06": 1.47, "DD-PBE0": 1.65, "r²SCAN": 1.89, "PBEsol": 2.11, "PBEsol on the mesh": 2.02}, "principal_values_in_HSE06_MHz": [-5.12, -4.8, -0.56], "axis_of_b_in_HSE06": "0.82 0.49 0.28"}, {"nucleus": "¹³C", "count": 1, "place_Å": "1.67 -0.96 -0.68", "from_the_nearest_atom_with_the_most_spin_Å": 2.04, "neighbours": "3 Si at 1.82 to 1.83 Å and 1 Fe at 2.04 Å", "spin_on_each_atom": {"HSE06": 0.049, "DD-PBE0": 0.066, "r²SCAN": 0.078, "PBEsol": 0.107, "PBEsol on the mesh": 0.097}, "spin_in_its_sphere_in_HSE06": {"s": -0.002, "p": 0.01}, "isotropic_a_MHz": {"HSE06": -3.38, "DD-PBE0": -2.87, "r²SCAN": -0.39, "PBEsol": -1.96, "PBEsol on the mesh": -1.79}, "core's_part_of_a_in_HSE06_MHz": -0.78, "axial_b_MHz": {"HSE06": 1.6, "DD-PBE0": 1.8, "r²SCAN": 2.07, "PBEsol": 2.31, "PBEsol on the mesh": 2.04}, "principal_values_in_HSE06_MHz": [-5.08, -4.86, -0.19], "axis_of_b_in_HSE06": "0.81 -0.47 -0.36"}, {"nucleus": "¹³C", "count": 1, "place_Å": "0.01 0.00 2.05", "from_the_nearest_atom_with_the_most_spin_Å": 2.05, "neighbours": "3 Si at 1.81 to 1.82 Å and 1 Fe at 2.05 Å", "spin_on_each_atom": {"HSE06": 0.034, "DD-PBE0": 0.049, "r²SCAN": 0.061, "PBEsol": 0.087, "PBEsol on the mesh": 0.086}, "spin_in_its_sphere_in_HSE06": {"s": -0.002}, "isotropic_a_MHz": {"HSE06": -2.37, "DD-PBE0": -1.65, "r²SCAN": 0.87, "PBEsol": -0.36, "PBEsol on the mesh": -0.39}, "core's_part_of_a_in_HSE06_MHz": -0.14, "axial_b_MHz": {"HSE06": 1.3, "DD-PBE0": 1.44, "r²SCAN": 1.68, "PBEsol": 1.81, "PBEsol on the mesh": 1.81}, "principal_values_in_HSE06_MHz": [-3.94, -3.41, 0.23], "axis_of_b_in_HSE06": "-0.03 0.02 1.00"}, {"nucleus": "²⁹Si", "count": 2, "place_Å": "1.56 -2.64 -0.02", "from_the_nearest_atom_with_the_most_spin_Å": 3.07, "neighbours": "4 C at 1.82 to 1.91 Å", "spin_on_each_atom": {"HSE06": 0.015, "DD-PBE0": 0.017, "r²SCAN": 0.016, "PBEsol": 0.021, "PBEsol on the mesh": 0.026}, "spin_in_its_sphere_in_HSE06": {"s": 0.002, "p": 0.002, "d": 0.004}, "isotropic_a_MHz": {"HSE06": -2.65, "DD-PBE0": -2.77, "r²SCAN": -2.5, "PBEsol": -3.05, "PBEsol on the mesh": -5.1}, "axial_b_MHz": {"HSE06": -0.47, "DD-PBE0": -0.46, "r²SCAN": -0.48, "PBEsol": -0.49, "PBEsol on the mesh": -0.46}, "principal_values_in_HSE06_MHz": [-3.59, -2.34, -2.03], "axis_of_b_in_HSE06": "-0.37 0.93 -0.01"}], "agreement_between_methods": {"about": "Each is against HSE06. The overlap is 1 − Σ|s − s′|/Σ(|s| + |s′|) over all atoms, and is 1 where their spins are the same. The counts and the mean are over the shells above that have a principal value of 5 MHz or more in HSE06, and the mean is of the changes' sizes, in the principal value whose axis lies nearest to that of HSE06's largest.", "DD-PBE0": {"overlap_of_the_atoms'_spins": 0.97, "shells_with_the_same_sign_of_a": "6 of 6", "same_strongest_shell": true, "mean_change_in_the_largest_principal_value_percent": 6}, "r²SCAN": {"overlap_of_the_atoms'_spins": 0.96, "shells_with_the_same_sign_of_a": "6 of 6", "same_strongest_shell": true, "mean_change_in_the_largest_principal_value_percent": 27}, "PBEsol": {"overlap_of_the_atoms'_spins": 0.9, "shells_with_the_same_sign_of_a": "6 of 6", "same_strongest_shell": true, "mean_change_in_the_largest_principal_value_percent": 18}}, "host_crystal": {"space_group": "P6_3mc", "primitive_cell_Å": ["3.0779 0.0000 0.0000", "-1.5390 2.6655 0.0000", "0.0000 0.0000 10.0772"], "supercell_matrix": [[0, 4, 0], [2, -1, -1], [-5, -2, 0]], "nearest_image_Å": 12.3}, "run_times": ["a rough start in PBEsol or PBEsol+U, an HSE06 relaxation, and the couplings in HSE06 and then in the three other methods, and in PBEsol on a mesh, in VASP (160 atoms): 3,801 s on 16 vCPUs (AMD EPYC)."]}